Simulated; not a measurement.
{"formula": "Ca2YPaSb4", "space_group": "P2/m", "property": "Mössbauer parameters", "of": {"nucleus": "121Sb"}, "method": {"name": "r²SCAN+rVV10", "program": "dft", "known_error": "In our tests its isomer shifts missed 16 measured ones by 0.5 mm/s on average, and its quadrupole couplings missed 83 measured ones of various elements, three of them Sb's, by 10% in the median."}, "notes": ["The parameters are for atoms at rest. Velocities are for the γ ray of 37.13 keV. The coupling is eQVzz, for the ground level's tabulated quadrupole moment Q of −543 mb (Stone, IAEA, INDC(NDS)-0833, 2021). A site's number counts its element's sites in the structure's order.", "The isomer shift is against InSb, from the density at the nucleus by a straight line that is fitted to the measured shifts of 16 sites. In our tests that line put InSb itself at +0.47 mm/s, and not at zero. How well it ranks similar crystals hasn't been tested.", "Spin–orbit coupling is left out, which can move the gradients at and beside Pa and Sb. In our tests it moved some heavy elements' by next to nothing, and Bi's in Bi₂Se₃ by over half.", "The remaining notes are on the crystal's structure and ground state.", "Few compounds of Pa have been made, so a missing competing phase is likelier than usual.", "The ground state's two gaps alone don't show whether spin–orbit coupling has inverted the bands.", "With spin–orbit coupling a gap in r²SCAN+rVV10 is usually too narrow, unless the bands are inverted, so it needn't be nearer the real one than the gap without."], "caution": "The crystal's structure or ground state is in some doubt; see the notes after the results.", "structure": {"cell": {"a": 7.629, "b": 4.454, "c": 7.7, "beta": 109.33}, "sites": [["Ca", "1a", 0, 0, 0], ["Ca", "1e", 0.5, 0.5, 0], ["Y", "1f", 0, 0.5, 0.5], ["Pa", "1g", 0.5, 0, 0.5], ["Sb", "2m", 0.2516, 0, 0.7367], ["Sb", "2n", 0.2594, 0.5, 0.2645]], "relaxed_in": "r²SCAN+rVV10", "starting_structure": "a calculated one from the Alexandria database"}, "values": {"sites": {"Sb1": {"isomer_shift_mm_per_s": 1.16, "quadrupole_coupling_mm_per_s": 1.13, "Vzz_1e21_V_per_m2": -2.58, "asymmetry": 0.36, "Vzz_axis": "along its bonds to Ca and Pa"}, "Sb2": {"isomer_shift_mm_per_s": 1.09, "quadrupole_coupling_mm_per_s": 0.61, "Vzz_1e21_V_per_m2": -1.38, "asymmetry": 0.04, "Vzz_axis": "along b"}}, "mean_isomer_shift_mm_per_s": 1.12}, "ground_state": {"method": "r²SCAN+rVV10", "program": "dft", "energy_above_hull_meV_per_atom": 7, "magnetic_order": "none"}, "notes_on_the_results": {"notes": ["By Löwdin's projections, Sb1's valence shell holds 1.55 s and 3.97 p electrons, of which the p orbital along the axis of Vzz holds 1.30 electrons, and the two across it 1.33 each on average; Sb2's valence shell holds 1.52 s and 3.87 p electrons, of which the p orbital along the axis of Vzz holds 1.28 electrons, and the two across it 1.30 each on average. These counts move charge from anions to cations, so they compare only between sites with like neighbours, and to about 0.03 electron. In our tests an imbalance of under 0.2 electron followed the gradient poorly. In a few test crystals an s electron was worth about −19 mm/s of shift, and a p electron +1.", "The remaining notes are on the crystal's structure and ground state.", "In r²SCAN+rVV10, a gap as narrow as this crystal's is often half the real one, or less."]}, "run_times": {"this_property": ["r²SCAN+rVV10 single point with electric field gradients (8 atoms, 144 k-points): 42 s on 4 vCPUs (Intel Xeon).", "r²SCAN+rVV10 single point (8 atoms, 144 k-points): 55 s on 4 vCPUs (Intel Xeon).", "Together these used 6.5 vCPU-minutes."]}}